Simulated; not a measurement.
{"formula": "Ca2Pb3(AsO4)3Cl", "space_group": "P6_3/m", "property": "orbital make-up of the electronic states", "method": {"name": "r²SCAN, with Löwdin's projections of the states", "program": "our DFT code", "known_error": "In our tests on 61 crystals, our DFT code and VASP agreed within 0.05 eV on a centre and 1 point on a share nine times in ten, but another choice of orbitals often changes a share by 10 to 60% of itself, and typically moves a centre by 0.1 eV, or by 0.3 for an early metal's d and 0.7 for a metal's p."}, "notes": ["Our DFT code projects the states on free atoms' orbitals, made orthogonal by Löwdin's method, and our own script averages over energy, so counts and shares are approximate.", "A shell's centre is the mean energy of the middle 80% of its filled states, over all its element's atoms, and its marks are the means around their 10% and 90% points. Its count includes its share of the bonds, so a formally empty shell has one too.", "What a shell has below the lowest energy that is counted, as in the 2s bands of N, O and F, is left out, so its count can be short.", "Energies are from the valence-band top, and states are counted down to −12 eV, or −17 for Pb 6s and As 4s. A shell may have gaps between its marks, so its centre is a mean and needn't be a level. Weight in a distant band can pull a mark far out, and the centre too.", "The shares of the highest filled and the lowest empty state are means over any states that are degenerate with them. Those within 0.3 eV can differ, since a flatter band nearby can outweigh that state.", "The rest of the states lies in shells that aren't named, such as most elements' outer s, or in no orbital, as between the atoms. Most metals' empty p shells aren't projected on, so their neighbours' counts and shares take in part of that weight.", "The empty d shell of Ca is projected on for the shares, and not for the counts.", "The d shell of Ca is wide enough to take in part of the neighbours' states, so its weight in the filled states can be too high.", "These states are calculated without spin–orbit coupling, which would split Pb 6p.", "The remaining notes are on the crystal's structure and ground state.", "The gap in r²SCAN is typically 20 to 30% too narrow, by our tests.", "With spin–orbit coupling a gap in r²SCAN is usually too narrow, so it needn't be nearer the real one than the gap without."], "caution": "The crystal's structure or ground state is in some doubt; see the notes after the results.", "structure": {"cell": {"a": 10.224, "c": 7.109}, "sites": [["Ca", "4f", "1/3", "2/3", 0.0067], ["Pb", "6h", 0.2612, 0.0238, 0.25], ["As", "6h", 0.4232, 0.392, 0.25], ["O", "6h", 0.1525, 0.6293, 0.25], ["O", "6h", 0.5298, 0.1455, 0.25], ["O", "12i", 0.0889, 0.3655, 0.5603], ["Cl", "2b", 0, 0, 0]], "relaxed_in": "r²SCAN", "starting_structure": "a calculated one from the Materials Project"}, "values": {"filled_shells": {"Pb 6s": {"electrons_per_atom": 1.9, "centre_eV": -5.0, "lower_mark_eV": -7.5, "upper_mark_eV": -0.3}, "Pb 6p": {"electrons_per_atom": 0.9, "centre_eV": -3.04, "lower_mark_eV": -5.5, "upper_mark_eV": -1.3}, "As 4s": {"electrons_per_atom": 0.5, "centre_eV": -8.47, "lower_mark_eV": -8.8, "upper_mark_eV": -7.3}, "As 4p": {"electrons_per_atom": 1.2, "centre_eV": -4.79, "lower_mark_eV": -5.7, "upper_mark_eV": -3.4}, "O 2p": {"electrons_per_atom": 5.0, "centre_eV": -2.59, "lower_mark_eV": -5.9, "upper_mark_eV": -1.0}, "Cl 3p": {"electrons_per_atom": 5.5, "centre_eV": -1.64, "lower_mark_eV": -3.6, "upper_mark_eV": -0.3}}, "shares_within_0.3_eV_of_the_valence_band_top_percent": {"O 2p": 48, "Pb 6s": 24, "Cl 3p": 23, "Pb 6p": 2, "the rest": 2}, "shares_within_0.3_eV_of_the_conduction_band_bottom_percent": {"Pb 6p": 63, "O 2p": 12, "As 4s": 5, "Ca 3d": 2, "As 4p": 1, "Cl 3p": 1, "Pb 6s": 1, "the rest": 15}, "shares_of_the_highest_filled_state_percent": {"O 2p": 52, "Pb 6s": 25, "Cl 3p": 19, "Pb 6p": 2, "the rest": 2}, "shares_of_the_lowest_empty_state_percent": {"Pb 6p": 64, "O 2p": 12, "As 4s": 5, "Ca 3d": 2, "As 4p": 1, "the rest": 16}}, "ground_state": {"method": "r²SCAN", "program": "our DFT code", "energy_above_hull_meV_per_atom": 0, "magnetic_order": "none"}, "notes_on_the_results": {"notes": ["The remaining notes are on the crystal's structure and ground state.", "The ground state's band edges weren't searched for again with spin–orbit coupling, so its gap with that may be too wide."]}, "run_times": {"this_property": ["Our DFT code, r²SCAN single point with density of states, 2 runs (42 atoms, 36 k-points, 392-point k-mesh for the density of states): 64 to 71 s each on 16 vCPUs (AMD EPYC).", "Of these, the runs added for the analysis of the shells (methods run: r²SCAN) used 19 vCPU-minutes.", "Of these, the runs added for the analysis of the band edges (methods run: r²SCAN) used 17 vCPU-minutes.", "A calculation may also rest on runs that weren't added for it."]}}